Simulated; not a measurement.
{"formula": "HgCrSeO6", "space_group": "C2", "property": "Bader charges", "method": {"name": "r²SCAN, with Bader's analysis of the density", "program": "our DFT code", "known_error": "In our tests on over 100 crystals, our DFT code's and VASP's mean charges of an element differed by 0.01 e in the median, and by about 0.3 e at most, in perchlorates, where our DFT code's match a calculation with all the electrons."}, "notes": ["Sites are numbered by element in the order of the structure's list, and are given only where an element's atoms differ by 0.05 e or more.", "A Bader charge is not an oxidation state: in a salt it's usually smaller, and in an alloy it also counts how the atoms share the space.", "Our own script averages the atoms' charges, and gives any maximum of the density on a bond between two like atoms of a non-metal or metalloid to those atoms.", "The values leave out spin–orbit coupling.", "The remaining notes are on the crystal's structure and ground state.", "r²SCAN can choose the wrong magnetic order, or give one to a crystal that really has none."], "caution": "The crystal's structure or ground state is in some doubt; see the notes after the results.", "values": {"mean_charges_e": {"Hg": 1.28, "Cr": 2.06, "Se": 2.85, "O": -1.03}, "charges_of_unlike_sites_e": {"O1": -1.05, "O2": -1.05, "O3": -0.99}, "mean_basin_volumes_Å3": {"Hg": 17.8, "Cr": 6.8, "Se": 6.5, "O": 12.3}}, "structure": {"cell": {"a": 4.994, "b": 8.476, "c": 4.955, "beta": 93.35}, "sites": [["Hg", "2a", 0, 0, 0], ["Cr", "2b", 0, 0.6733, 0.5], ["Se", "2b", 0, 0.3282, 0.5], ["O", "4c", 0.1294, 0.489, 0.7044], ["O", "4c", 0.1857, 0.189, 0.7075], ["O", "4c", 0.208, 0.8063, 0.7094]], "relaxed_in": "r²SCAN", "starting_structure": "a calculated one from the Alexandria database"}, "ground_state": {"method": "r²SCAN", "program": "our DFT code", "energy_above_hull_meV_per_atom": 87, "magnetic_order": "antiferromagnetic"}, "notes_on_the_results": {"notes": ["The remaining notes are on the crystal's structure and ground state.", "Without a U, the gap in r²SCAN of a compound with moments on an open d shell can be several times too narrow."]}, "run_times": {"this_property": ["Our DFT code, r²SCAN single point with Bader charges (36 atoms, 128 k-points, spin-polarised): 5.2 min on 16 vCPUs (Intel Xeon)."]}}